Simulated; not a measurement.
{"formula": "LaPt4Zn6", "space_group": "P-6m2", "property": "optical response and colour of a metal", "method": {"name": "r²SCAN", "program": "dft", "known_error": "In our tests on 21 metals, its reflectance near 633 nm missed the measured one by 4 percentage points in the median, but by 19 to 28 in copper, TiN and AuAl₂, and in an earlier test by 38 in VN."}, "notes": ["The spectrum is that of independent particles, without local fields or spin–orbit coupling. The free electrons' damping isn't calculated, but taken as 0.1 eV. The transitions between bands are smeared by 0.1 eV, and their lifetimes, which would smooth peaks and dips, are left out.", "A reflectance is a flat surface's at normal incidence, and the colour is that of its mirror reflection in daylight. They and ε are means over polarisations. The film is free-standing and has that mean ε, and the sunlight is AM1.5G. The sphere is far smaller than the wavelength, and a value for a range is a mean over photon energy.", "r²SCAN misplaces the f levels of La, so the transitions from or to them are unreliable.", "The lowest plasmon is taken as the first energy at which ε₁ rises through zero with an ε₂ under 2, or under 5 if that zero is sharp. The strongest peak of energy loss can lie far higher. Over 8 eV ε₁ often grazes zero, so the plasmon can be many eV wide, and another zero could have counted. Its energy hasn't been tested against measurement."], "values": {"unscreened_plasma_energy_of_free_electrons_eV": 4.11, "least_unscreened_plasma_energy_over_polarisations_eV": 3.01, "polarisation_of_plasmon_and_onset": "along c", "lowest_plasmon_eV": 8.36, "interband_onset_eV": null, "reflectance_percent": {"450 nm": 56, "550 nm": 67, "633 nm": 70, "650 nm": 70}, "permittivity_at_633_nm": {"ε1": -13, "ε2": 19}, "interband_ε2": {"0.5 eV": 133, "0.75 eV": 101, "1 eV": 62, "1.25 eV": 34, "1.5 eV": 26, "2 eV": 18, "3 eV": 9.7, "5 eV": 5.9}, "plasmonic_quality_−ε1/ε2_at_633_nm": 0.68, "colour_CIELAB": {"L*": 86, "a*": 0, "b*": 9, "C*": 9}, "sunlight_absorbed_by_an_opaque_piece_percent": 29, "daylight_through_a_10_nm_film_percent": 26, "width_of_hyperbolic_range_eV": 0.0, "absorption_of_a_small_sphere_in_water_um2_per_um3": {"400 to 700 nm": 20, "700 to 1350 nm": 3.3}, "mean_interband_ε2_from_800_to_2500_nm": 67}, "structure": {"cell": {"a": 7.284, "c": 4.051}, "sites": [["La", "1a", 0, 0, 0], ["Pt", "1c", "1/3", "2/3", 0], ["Pt", "3k", 0.7997, 0.2003, 0.5], ["Zn", "3j", 0.5355, 0.4645, 0], ["Zn", "3k", 0.2039, 0.7961, 0.5]], "relaxed_in": "r²SCAN", "starting_structure": "a calculated one from the Alexandria database"}, "ground_state": {"method": "r²SCAN", "program": "dft", "energy_above_hull_meV_per_atom": 24, "magnetic_order": "none"}, "notes_on_the_results": {"notes": ["The free electrons' plasma energy is 4.11 eV (3.0 across c and 5.7 along c). The plasmon is given for light polarised along c, where the crystal conducts best. That polarisation's ε₁ first rises through zero at 7.03 eV, but with an ε₂ of 3.2 that is too damped to count as a plasmon. With such a loss a zero counts only if its width is under a fifth of its energy, and this one's width is 2.51 eV. The lowest zero that is sharp, or has little loss, is the plasmon at 8.36 eV.", "For light polarised along c, the ε₂ of the transitions between bands is already over 1 at 0.3 eV, the lowest energy that is looked at, so no onset is given. A clear window, in which it stays under 1 just above the plasmon, is looked for only where the plasmon lies under 5 eV.", "At 633 nm, by axis, ε is −10 + 23i across c and −18 + 11i along c. Depending on the polarisation, it reflects 66% across c and 79% along c, a contrast of 14 points by the unrounded values.", "The absorption of a small sphere of it in water has no strong, clear peak between 0.5 and 5 eV, but rises to 86 μm² per μm³ by 5 eV. The sphere's plasmon needs ε₁ near −3.5 and a small ε₂.", "From 7.04 eV to 7.56 eV, ε₁ is negative for one polarisation and positive for another, and that is the widest of several such stretches. But to count as hyperbolic it has to be larger in size than ε₂ in both, and no such range is 0.05 eV wide. Within that stretch it comes nearest at 7.44 eV, where ε is −0.59 + 4.5i across c and 0.23 + 3.7i along c."]}, "run_times": {"this_property": ["r²SCAN single point with independent-particle optics (11 atoms, 396 k-points, 168 bands, k·p interpolation between the k-points): 2.4 min on 4 vCPUs (AMD EPYC)."]}}